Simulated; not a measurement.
{"formula": "FeGeP6", "space_group": "C2/m", "property": "orbital make-up of the electronic states", "method": {"name": "r²SCAN, with Löwdin's projections of the states", "program": "our DFT code", "known_error": "In our tests on 61 crystals, our DFT code and VASP agreed within 0.05 eV on a centre and 1 point on a share nine times in ten, but another choice of orbitals often changes a share by 10 to 60% of itself, and typically moves a centre by 0.1 eV, or by 0.3 for an early metal's d and 0.7 for a metal's p."}, "notes": ["Our DFT code projects the states on free atoms' orbitals, made orthogonal by Löwdin's method, and our own script averages over energy, so counts and shares are approximate.", "A shell's centre is the mean energy of the middle 80% of its filled states, over all its element's atoms, and its marks are the means around their 10% and 90% points. Its count includes its share of the bonds, so a formally empty shell has one too.", "Energies are from the Fermi level, and states are counted down to −12 eV, or −17 for Ge 4s, Ge 4p and P 3p. A shell may have gaps between its marks, so its centre is a mean and needn't be a level. Weight in a distant band can pull a mark far out, and the centre too.", "Densities of states are of both spins, and are converged to about 5%, except beside narrow peaks and in dips. Those at the Fermi level are averaged over about 0.1 eV, so beside a steep edge they take in its tail.", "The rest of the states lies in shells that aren't named, such as most elements' outer s, or in no orbital, as between the atoms. Most metals' empty p shells aren't projected on, so their neighbours' counts and shares take in part of that weight.", "The remaining notes are on the crystal's structure and ground state.", "r²SCAN puts the magnetic metals Cr, Fe and Co too low in energy beside many of their compounds, so one that has been made can seem unstable, most of all where that element is among its competing phases."], "structure": {"cell": {"a": 11.237, "b": 8.006, "c": 7.991, "beta": 134.41}, "sites": [["Fe", "4e", 0.25, 0.25, 0], ["Ge", "4f", 0.25, 0.25, 0.5], ["P", "4i", 0.1307, 0, 0.2591], ["P", "4i", 0.1571, 0, 0.0122], ["P", "8j", 0.0215, 0.3622, 0.8794], ["P", "8j", 0.1354, 0.1441, 0.6562]], "relaxed_in": "r²SCAN", "starting_structure": "a calculated one from the Alexandria database"}, "values": {"filled_shells": {"Fe 3d": {"electrons_per_atom": 7.1, "centre_eV": -2.25, "lower_mark_eV": -4.9, "upper_mark_eV": -1.0}, "Ge 4s": {"electrons_per_atom": 1.3, "centre_eV": -9.9, "lower_mark_eV": -14.0, "upper_mark_eV": -4.1}, "Ge 4p": {"electrons_per_atom": 2.5, "centre_eV": -5.95, "lower_mark_eV": null, "upper_mark_eV": -2.2}, "P 3p": {"electrons_per_atom": 3.4, "centre_eV": -4.95, "lower_mark_eV": -10.7, "upper_mark_eV": -1.7}}, "states_at_the_fermi_level_per_eV_per_atom": 0.088, "mean_states_per_eV_per_atom_in_ranges_from_the_fermi_level": {"−1.5 to 0 eV": 0.34, "−0.3 to 0 eV": 0.11, "0 to 0.3 eV": 0.13, "0 to 1.5 eV": 0.35}, "shares_at_the_fermi_level_percent": {"P 3p": 48, "Fe 3d": 31, "Ge 4s": 6, "Ge 4p": 1, "the rest": 13}, "states_at_the_fermi_level_per_eV_per_atom_of_its_element": {"Fe 3d": 0.22, "Ge 4s": 0.046, "Ge 4p": 0.009, "P 3p": 0.057}}, "ground_state": {"method": "r²SCAN", "program": "our DFT code", "energy_above_hull_meV_per_atom": 100, "magnetic_order": "none"}, "notes_on_the_results": {"notes": ["Part of Ge 4p lies far down, among the s bands, which pull its lower mark down to −12.8 eV, so that isn't given as a value.", "Within 1.5 eV of the Fermi level the density of states, per eV and atom and averaged over about 0.1 eV, is highest (0.91) at the lower end of that range. Within 1.5 eV of the Fermi level it is lowest (0.082) at +0.05 eV."]}, "run_times": {"this_property": ["Our DFT code, r²SCAN single point with density of states (16 atoms, 7×7×7 k-mesh, 12×12×12 k-mesh for the density of states): 1.8 min on 16 vCPUs (Intel Xeon)."]}}